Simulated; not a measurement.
{"formula": "ZnFeO(BO3)", "space_group": "Pmc2_1", "property": "electric field gradients and quadrupole couplings", "method": {"name": "r²SCAN+U (U = 2.5 eV on Fe)", "program": "dft", "known_error": "In our tests on 74 crystals, none a known magnet or with a U, 83 quadrupole couplings lay typically 10% from the measured ones, but small ones can be far off, and in four salts with nearly degenerate d orbitals Fe's Mössbauer splittings were mostly 1.6 to 3 times too large."}, "notes": ["The gradients are for atoms at rest. Vzz is the tensor's principal value of largest size. A coupling is the size of eQVzz/h, for the isotope's tabulated quadrupole moment Q (Stone, IAEA, INDC(NDS)-0833, 2021). A site's number counts its element's sites in the structure's order.", "The gradients are those of the magnetic state, whose order, uneven filling of the orbitals or slight distortion can give a site a gradient or an asymmetry that the structure's symmetry forbids. Where it makes a site's atoms differ, the largest is given. An NQR line leaves out the hyperfine field of that order, which would split it.", "The remaining notes are on the crystal's structure and ground state.", "In our tests on oxides, the gap in r²SCAN with a U missed measured ones by 0.5 eV on average, and was about as often too wide as too narrow.", "r²SCAN+U can choose the wrong magnetic order, or give one to a crystal that really has none."], "caution": "Some of these results are doubtful; see the notes after them.", "structure": {"cell": {"a": 3.133, "b": 9.369, "c": 9.255}, "sites": [["Zn", "2a", 0, 0.0572, 0], ["Zn", "2a", 0, 0.316, 0.484], ["Fe", "2b", 0.5, 0.1767, 0.717], ["Fe", "2b", 0.5, 0.4448, 0.2049], ["B", "2a", 0, 0.3733, 0.9355], ["B", "2b", 0.5, 0.1301, 0.2621], ["O", "2a", 0, 0.1324, 0.6008], ["O", "2a", 0, 0.2437, 0.8686], ["O", "2a", 0, 0.3841, 0.0845], ["O", "2a", 0, 0.4995, 0.8561], ["O", "2b", 0.5, 0.0036, 0.3414], ["O", "2b", 0.5, 0.1272, 0.1164], ["O", "2b", 0.5, 0.2619, 0.3333], ["O", "2b", 0.5, 0.3692, 0.6265]], "relaxed_in": "r²SCAN+U (U = 2.5 eV on Fe)", "starting_structure": "a calculated one from the Alexandria database"}, "values": {"sites": {"Zn1": {"Vzz_1e21_V_per_m2": 2.5, "asymmetry": 0.21, "isotope": "67Zn", "quadrupole_coupling_size_MHz": 7.38, "highest_NQR_line_MHz": 2.2}, "Zn2": {"Vzz_1e21_V_per_m2": -3.08, "asymmetry": 0.79, "isotope": "67Zn", "quadrupole_coupling_size_MHz": 9.09, "highest_NQR_line_MHz": 2.49}, "Fe1": {"Vzz_1e21_V_per_m2": 5.52, "asymmetry": 0.09}, "Fe2": {"Vzz_1e21_V_per_m2": -8.73, "asymmetry": 0.45}, "B1": {"Vzz_1e21_V_per_m2": 2.84, "asymmetry": 0.15, "Vzz_axis": "along a", "isotope": "11B", "quadrupole_coupling_size_MHz": 2.79, "highest_NQR_line_MHz": 1.4}, "B2": {"Vzz_1e21_V_per_m2": 2.74, "asymmetry": 0.22, "Vzz_axis": "along a", "isotope": "11B", "quadrupole_coupling_size_MHz": 2.69, "highest_NQR_line_MHz": 1.36}, "O1": {"Vzz_1e21_V_per_m2": -1.75, "asymmetry": 0.79, "isotope": "17O", "quadrupole_coupling_size_MHz": 1.08, "highest_NQR_line_MHz": 0.297}, "O2": {"Vzz_1e21_V_per_m2": -6.38, "asymmetry": 0.51, "isotope": "17O", "quadrupole_coupling_size_MHz": 3.95, "highest_NQR_line_MHz": 1.13}, "O3": {"Vzz_1e21_V_per_m2": -10.3, "asymmetry": 0.24, "isotope": "17O", "quadrupole_coupling_size_MHz": 6.37, "highest_NQR_line_MHz": 1.89}, "O4": {"Vzz_1e21_V_per_m2": -5.6, "asymmetry": 0.69, "isotope": "17O", "quadrupole_coupling_size_MHz": 3.47, "highest_NQR_line_MHz": 0.967}, "O5": {"Vzz_1e21_V_per_m2": 4.92, "asymmetry": 0.68, "isotope": "17O", "quadrupole_coupling_size_MHz": 3.05, "highest_NQR_line_MHz": 0.85}, "O6": {"Vzz_1e21_V_per_m2": -9.43, "asymmetry": 0.24, "isotope": "17O", "quadrupole_coupling_size_MHz": 5.83, "highest_NQR_line_MHz": 1.73}, "O7": {"Vzz_1e21_V_per_m2": 4.69, "asymmetry": 0.71, "isotope": "17O", "quadrupole_coupling_size_MHz": 2.9, "highest_NQR_line_MHz": 0.805}, "O8": {"Vzz_1e21_V_per_m2": 2.85, "asymmetry": 0.82, "isotope": "17O", "quadrupole_coupling_size_MHz": 1.76, "highest_NQR_line_MHz": 0.481}}}, "ground_state": {"method": "r²SCAN+U", "program": "dft", "energy_above_hull_meV_per_atom": 43, "magnetic_order": "antiferromagnetic"}, "notes_on_the_results": {"notes": ["By Löwdin's projections, B1's p orbital along the axis of Vzz holds 0.52 electrons, and the two across it 0.64 each on average; B2's p orbital along the axis of Vzz holds 0.54 electrons, and the two across it 0.64 each on average. These counts move charge from anions to cations, so they compare only between sites with like neighbours, and to about 0.03 electron. In our tests an imbalance of under 0.2 electron followed the gradient poorly.", "Where the asymmetry is near 1, Vzz's sign and axis say little."]}, "run_times": {"this_property": ["r²SCAN+U single point with electric field gradients (56 atoms, 72 k-points, spin-polarised): 73 s on 16 vCPUs (AMD EPYC).", "r²SCAN+U single point (56 atoms, 72 k-points, spin-polarised): 2.0 min on 16 vCPUs (AMD EPYC).", "Together these used 52 vCPU-minutes."]}}